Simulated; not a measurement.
{"formula": "Ba2CuAlF9", "space_group": "P2_1", "property": "magnetic ordering temperature, exchange couplings and magnons", "method": {"name": "r²SCAN+U (U = 3 eV on Cu) fit to collinear orders' energies, with a classical Monte Carlo", "program": "The DFT code and UppASD 6.0.2", "known_error": "Our tests had too few crystals with such spins to give its error."}, "notes": ["These values belong to the calculated collinear order, which may well not be the real one, and another order would have others.", "The couplings are from the energies of collinear orders, with the relaxed crystal held. 17 runs were made, in cells of up to 52 atoms. The k-meshes have 16 to 36 points.", "The Curie–Weiss temperature is much rougher than an ordering temperature, and can have the wrong sign where couplings compete.", "With the same couplings, quantum spins S would have mean-field and Curie–Weiss temperatures (S + 1)/S times as large as these classical ones.", "With a U the couplings and magnons may still be too strong. Classical spins order too low, which can hide that in the temperature.", "The remaining notes are on the crystal's structure and ground state.", "In our tests on five chlorides and bromides, the gap in r²SCAN with a U was up to 1.5 eV too narrow. We have tested no fluoride, whose gap may be several eV too narrow.", "r²SCAN+U can choose the wrong magnetic order, or give one to a crystal that really has none."], "caution": "Some of these results are doubtful; see the notes after them.", "structure": {"cell": {"a": 5.462, "b": 7.324, "c": 9.085, "beta": 91.42}, "sites": [["Ba", "2a", 0.2411, 0, 0.0579], ["Ba", "2a", 0.2451, 0.2257, 0.583], ["Cu", "2a", 0.2516, 0.5201, 0.2338], ["Al", "2a", 0.2622, 0.7064, 0.6705], ["F", "2a", 0.0133, 0.6845, 0.1725], ["F", "2a", 0.0321, 0.8895, 0.6493], ["F", "2a", 0.0221, 0.5416, 0.6737], ["F", "2a", 0.2009, 0.3569, 0.062], ["F", "2a", 0.2547, 0.6944, 0.469], ["F", "2a", 0.2848, 0.7266, 0.8626], ["F", "2a", 0.4965, 0.3856, 0.3497], ["F", "2a", 0.502, 0.0369, 0.3317], ["F", "2a", 0.4935, 0.1831, 0.8302]], "relaxed_in": "r²SCAN+U (U = 3 eV on Cu)", "starting_structure": "a calculated one from the Materials Project"}, "values": {"curie_temperature_K": null}, "ground_state": {"method": "r²SCAN+U", "program": "dft", "energy_above_hull_meV_per_atom": 16, "magnetic_order": "ferromagnetic", "kind_of_order_is_decided_in_this_method": false}, "notes_on_the_results": {"notes": ["Without a U, this fit gave KCuF₃ five times its measured temperature, so with spins on Cu none of the figures below is given as a value.", "They are fitted to E = −Σ J e·e over pairs of unit vectors, so a positive J favours parallel spins. There are 7 couplings, out to 9.1 Å, which take in those of longer bonds. Of the couplings, 1 is too small to tell from none, and taken as none. The fit misses the energies by 0.00 meV per spin, where those energies span 0.57 meV per spin. The spins are Cu 1.0 μB, by the orders' net moments. One of the orders lies 0.56 meV per spin below the calculated order.", "The chief couplings in meV, each with the first atom's number of such neighbours: Cu–Cu −0.27 (2 at 5.46 Å), −0.01 (2 at 6.20 Å), 0.00 (2 at 6.28 Å), 0.00 (2 at 6.60 Å), 0.00 (2 at 6.71 Å), 0.00 (2 at 7.32 Å).", "All of one atom's couplings add up to: Cu −0.56 meV.", "Cooled in UppASD, the model ends in another collinear order, 0.56 meV per spin below this order. In that state the Cu–Cu pairs at 5.46 Å that are parallel in this order have a mean cosine of −1.00, and the Cu–Cu pairs at 6.20 Å that are parallel in this order have a mean cosine of −1.00.", "In a classical Monte Carlo (UppASD) the cooled state orders at 0.62 K, against 2.2 K in mean field. That state isn't the collinear order that was calculated. Its couplings of over a twentieth of the strongest join the spins only into chains. The Monte Carlo's figure then rests on what little holds the order together, and on the shape of the sample that was simulated, so it isn't given as a value. Whether and where the real crystal orders would also depend on quantum fluctuations and on the anisotropy, which is left out. The Curie–Weiss temperature is −2.1 K.", "The remaining notes are on the crystal's structure and ground state.", "The magnetic order is undecided, since the lowest states are too close to rank with confidence.", "The gap depends on the order: in r²SCAN+U and on the same k-points, another state, with opposed spins and no net moment, has a gap that is 0.11 eV wider."]}, "run_times": {"this_property": ["r²SCAN+U single point, 17 runs (spin-polarised): from 23 s to 61 s (both of those: 52 atoms, 16 k-points) on 16 vCPUs, summing to 10 min.", "UppASD, classical Heisenberg Monte Carlo temperature scan with the model's ground state (2 spins and 12 couplings per cell, supercells of some thousands of spins): 26 s on 16 vCPUs (AMD EPYC).", "Together these used 2.8 vCPU-hours."]}}